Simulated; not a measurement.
{"formula": "KLi2SbS4", "space_group": "I-42m", "property": "relaxed structure and formation energy", "method": {"name": "r²SCAN", "program": "dft", "known_error": "On compounds other than oxides and halides in our tests, it missed measured formation enthalpies by 0.06 eV per atom and volumes by 1.6% on average. Its competing phases and elements may have used any of our builds. Put on one zero, their energies agreed within 0.13 meV per atom in nine of ten, but about one magnetic run in fifty ended in another state."}, "notes": ["A learned potential took the relaxation's first steps, and DFT finished it. No distortion of lower symmetry was looked for, except any that an order of spins or orbitals brings, so the crystal may be unstable against one.", "The values with spin–orbit coupling rest on a further run, with no atom moved. All the others leave it out.", "The hull is built from a list of measured and predicted phases of these elements, in the same method. Most of those were relaxed by a learned potential and then loosely by DFT, which in a few left the potential's cell as it was.", "The formation energy is relative to bcc K, bcc Li, rhombohedral Sb and orthorhombic S₈.", "Our list of phases has no other structure of this formula, so none was compared.", "The gap in r²SCAN is typically 20 to 30% too narrow, by our tests."], "structure": {"cell": {"a": 6.725, "c": 8.49}, "sites": [["K", "2a", 0, 0, 0], ["Li", "4d", 0, 0.5, 0.25], ["Sb", "2b", 0, 0, 0.5], ["S", "8i", 0.2011, 0.2011, 0.3405]], "relaxed_in": "r²SCAN", "before_relaxation": {"source": "a calculated one, made by putting other elements into a structure from the Materials Project or the Crystallography Open Database and relaxing it with the learned potential PET-OMat", "space_group": "I-42m", "cell": {"a": 6.676, "c": 8.96}, "sites": [["K", "2a", 0, 0, 0], ["Li", "4d", 0, 0.5, 0.25], ["Sb", "2b", 0, 0, 0.5], ["S", "8i", 0.2023, 0.2023, 0.3437]]}}, "values": {"formation_energy_eV_per_atom": -1.029, "energy_above_hull_meV_per_atom": 0, "cohesive_energy_eV_per_atom": 3.33, "band_gap_eV": 2.57, "gap_is_direct": true, "least_direct_gap_eV": 2.57, "density_g_per_cm3": 2.62, "volume_Å3_per_atom": 24.0, "magnetic_order": "none", "formation_energy_with_spin_orbit_eV_per_atom": -1.027, "band_gap_with_spin_orbit_eV": 2.56, "least_direct_gap_with_spin_orbit_eV": 2.56, "dimensions_of_bonding": 3, "is_polar": false, "nearest_neighbours_Å": {"Sb–S": 2.34, "Li–S": 2.54, "K–S": 3.15}, "neighbours": {"K": "8 S (4 at 3.15 and 4 at 3.47 Å) [KS₈ triangular dodecahedron]", "Li": "4 S at 2.54 Å [LiS₄, with angles of 95 and 145°]", "Sb": "4 S at 2.34 Å [SbS₄ tetrahedron]", "S": "1 Sb at 2.34 Å, 2 Li at 2.54 Å and 2 K at 3.15 and 3.47 Å"}, "shortest_distances_of_other_pairs_Å": {"K–Li": 3.98, "Li–Sb": 3.98}, "lowest_mixture_of_other_formulas": [{"formula": "Li3SbS4", "space_group": "Pmn2_1", "share_of_atoms": 0.667, "formation_energy_eV_per_atom": -0.995, "structure_is_from": "the Materials Project"}, {"formula": "K3SbS4", "space_group": "Cmc2_1", "share_of_atoms": 0.333, "formation_energy_eV_per_atom": -1.073, "structure_is_from": "the Materials Project"}], "energy_above_that_mixture_meV_per_atom": -9}, "notes_on_the_results": {"notes": ["Through its 4 S, Li shares corners with 4 Li (Li–S–Li 139°) and 4 Sb. Through its 4 S, Sb shares corners with 8 Li. That count leaves out K.", "The relaxed crystal is itself among the listed phases, one from Alexandria.", "No moments survive from a start with parallel spins.", "The band gap is direct, at the zone-boundary point k = (0, 0, 1). Here k is in the reciprocal axes of the conventional cell."]}, "run_times": {"relaxation_and_ground_state": ["The learned potential PET-MAD, first guess at the structure, which DFT may not use (8 atoms): 14 s on 4 vCPUs (AMD EPYC).", "r²SCAN single point, 3 runs (8 atoms): from 5 s (3×3×3 k-mesh) to 9 s (192 k-points) on 4 vCPUs (AMD EPYC), summing to 20 s.", "r²SCAN relaxation (8 atoms, 75 k-points, 4 steps): 10 s on 4 vCPUs (AMD EPYC).", "r²SCAN single point with band energies, 3 runs (8 atoms, 75 k-points): from 6 s (bands at 16 k-points) to 11 s (bands at 59 k-points) on 4 vCPUs (AMD EPYC), summing to 24 s.", "r²SCAN+SOC single point with band energies (8 atoms, 3×3×3 k-mesh, bands at 11 k-points): 8 s on 4 vCPUs (AMD EPYC).", "Together these used 5.1 vCPU-minutes."]}}